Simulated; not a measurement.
{"material": "amorphous Mg₀.₉La₀.₁O₀.₆₄N₀.₂₇ on 4H-SiC", "family": "amorphous insulators on GaN and silicon carbide", "design": {"channel": "4H-SiC", "host": "Mg", "guest": "La", "share": 0.1, "nitrogen": 0.3}, "what": "one periodic stack of amorphous Mg₀.₉La₀.₁O₀.₆₄N₀.₂₇ and 4H-SiC(0001), with two interfaces", "formula": "La7Mg58C120H24N21O49Si120", "method": "Quenched from the melt with the learned potential PET-MAD, and partly relaxed in r²SCAN with the channel's inner planes held. The barriers use this stack's line-up, HSE06 edges for the channel, and dielectric-dependent PBE0 edges for the vibrating glass. The channel is two mirrored halves, whose backs are capped with hydrogen and face each other across a gap.", "check_against_measurements": {"summary": "Barriers for holes were compared with 18 photoemission values from three groups, mostly of simple oxides on GaN. A change of insulator within one group's values was 0.63 eV off, against 1.03 eV for predicting no change, but among the metal oxides alone it was hardly better than predicting no change. Barriers for electrons failed the same check (1.6 eV off, no better than no change), and oxynitrides, the interface's own dipole and the other properties are unchecked.", "properties": {"barrier for holes": {"bar": "missed, with an error in a change of 0.63 eV, where 0.5 was allowed and predicting no change gives 1.03", "least_change_taken_as_resolved": "0.65 eV"}}, "failed": {"barrier for electrons": "an error in a change of 1.63 eV, against a bar of 0.50 and 1.60 for predicting no change"}}, "known_limit": "Against 12 measured cases on GaN and SiC, ten of this method's conduction edges were within about 0.8 eV, as often high as low. MgO's was about 3 eV too low, and that of an oxide of Al and Ti 1.5 eV too high. So a change in the barrier for electrons between insulators was no better than predicting none.", "caveats": ["By our own rule, a cell is partly crystallised if its cations' strongest Bragg peak is over half a perfect crystal's. Glassy ones have 0.15 to 0.4 of it, and some lie between.", "The hybrid's gaps of these glasses can miss those of real films by about 2 eV either way. Silica's is 9.9 eV against a measured 8.9 (Afanas'ev and Stesmans, 2000), and MgO's barriers on GaN are 2.3 eV for holes and 0.1 for electrons, against a measured 1.2 and 2.8 (Supardan and colleagues, 2019)."], "why_null": "On GaN, this method put the conduction edge about 3 eV too low for MgO, and 1.5 eV too high for an oxide of Al and Ti, so it gives no barrier for electrons for insulators like those.", "quench_ps": 13.8, "partly_crystallised": false, "strongest_bragg_peak_of_the_cations": 0.443, "barriers_ev": {"electrons": null, "holes": 1.252}, "r2scan_gap_at_one_k_point_ev": 1.402, "largest_force_left_ev_angstrom": 0.638, "structure_from_learned_potential": {"lattice_angstrom": [[9.228, 5.328, 0.0], [-9.228, 5.328, 0.0], [0.0, 0.0, 46.336]], "sites_fractional": [["Si", 0.9965, 0.5003, 0.5932], ["Si", 0.1678, 0.8335, 0.5903], ["Si", 0.9989, 0.9994, 0.5942], ["Si", 0.1675, 0.3371, 0.5925], ["Si", 0.3352, 0.6713, 0.5922], ["Si", 0.3348, 0.1741, 0.5911], ["Si", 0.4983, 0.5069, 0.593], ["Si", 0.6671, 0.8397, 0.594], ["Si", 0.5003, 0.0057, 0.5927], ["Si", 0.6669, 0.3346, 0.5896], ["Si", 0.8297, 0.6683, 0.591], ["Si", 0.8349, 0.1665, 0.5909], ["C", 0.1663, 0.6662, 0.5783], ["C", 0.3322, 0.004, 0.5779], ["C", 0.1654, 0.1692, 0.5788], ["C", 0.3328, 0.5034, 0.5787], ["C", 0.4993, 0.8368, 0.5784], ["C", 0.5009, 0.3397, 0.5781], ["C", 0.6648, 0.6701, 0.5785], ["C", 0.8351, 0.0011, 0.5782], ["C", 0.6687, 0.1689, 0.5774], ["C", 0.8329, 0.5029, 0.5777], ["C", 0.9994, 0.8336, 0.5785], ["C", 0.0006, 0.3358, 0.5784], ["Si", 0.1667, 0.6663, 0.5373], ["Si", 0.3331, 0.0006, 0.5372], ["Si", 0.1657, 0.1668, 0.5377], ["Si", 0.3334, 0.5007, 0.5375], ["Si", 0.4999, 0.8339, 0.5378], ["Si", 0.5, 0.3348, 0.5372], ["Si", 0.666, 0.6673, 0.5376], ["Si", 0.8337, 0.9999, 0.5376], ["Si", 0.6671, 0.1665, 0.537], ["Si", 0.8336, 0.5007, 0.5371], ["Si", 0.9997, 0.8337, 0.5374], ["Si", 0.0002, 0.3337, 0.5375], ["C", 0.1667, 0.5, 0.5236], ["C", 0.3333, 0.8333, 0.5236], ["C", 0.1667, 1.0, 0.5236], ["C", 0.3333, 0.3333, 0.5236], ["C", 0.5, 0.6667, 0.5236], ["C", 0.5, 0.1667, 0.5236], ["C", 0.6667, 0.5, 0.5236], ["C", 0.8333, 0.8333, 0.5236], ["C", 0.6667, 1.0, 0.5236], ["C", 0.8333, 0.3333, 0.5236], ["C", 0.0, 0.6667, 0.5236], ["C", 0.0, 0.1667, 0.5236], ["Si", 0.1667, 0.5, 0.4827], ["Si", 0.3333, 0.8333, 0.4827], ["Si", 0.1667, 1.0, 0.4827], ["Si", 0.3333, 0.3333, 0.4827], ["Si", 0.5, 0.6667, 0.4827], ["Si", 0.5, 0.1667, 0.4827], ["Si", 0.6667, 0.5, 0.4827], ["Si", 0.8333, 0.8333, 0.4827], ["Si", 0.6667, 1.0, 0.4827], ["Si", 0.8333, 0.3333, 0.4827], ["Si", 0.0, 0.6667, 0.4827], ["Si", 0.0, 0.1667, 0.4827], ["C", 0.1667, 0.6667, 0.4691], ["C", 0.3333, 0.0, 0.4691], ["C", 0.1667, 0.1667, 0.4691], ["C", 0.3333, 0.5, 0.4691], ["C", 0.5, 0.8333, 0.4691], ["C", 0.5, 0.3333, 0.4691], ["C", 0.6667, 0.6667, 0.4691], ["C", 0.8333, 0.0, 0.4691], ["C", 0.6667, 0.1667, 0.4691], ["C", 0.8333, 0.5, 0.4691], ["C", 0.0, 0.8333, 0.4691], ["C", 0.0, 0.3333, 0.4691], ["Si", 0.1667, 0.6667, 0.4284], ["Si", 0.3333, 0.0, 0.4284], ["Si", 0.1667, 0.1667, 0.4284], ["Si", 0.3333, 0.5, 0.4284], ["Si", 0.5, 0.8333, 0.4284], ["Si", 0.5, 0.3333, 0.4284], ["Si", 0.6667, 0.6667, 0.4284], ["Si", 0.8333, 0.0, 0.4284], ["Si", 0.6667, 0.1667, 0.4284], ["Si", 0.8333, 0.5, 0.4284], ["Si", 0.0, 0.8333, 0.4284], ["Si", 0.0, 0.3333, 0.4284], ["C", 1.0, 0.5, 0.4149], ["C", 0.1667, 0.8333, 0.4149], ["C", 0.0, 0.0, 0.4149], ["C", 0.1667, 0.3333, 0.4149], ["C", 0.3333, 0.6667, 0.4149], ["C", 0.3333, 0.1667, 0.4149], ["C", 0.5, 0.5, 0.4149], ["C", 0.6667, 0.8333, 0.4149], ["C", 0.5, 1.0, 0.4149], ["C", 0.6667, 0.3333, 0.4149], ["C", 0.8333, 0.6667, 0.4149], ["C", 0.8333, 0.1667, 0.4149], ["Si", 1.0, 0.5, 0.3741], ["Si", 0.1667, 0.8333, 0.3741], ["Si", 0.0, 0.0, 0.3741], ["Si", 0.1667, 0.3333, 0.3741], ["Si", 0.3333, 0.6667, 0.3741], ["Si", 0.3333, 0.1667, 0.3741], ["Si", 0.5, 0.5, 0.3741], ["Si", 0.6667, 0.8333, 0.3741], ["Si", 0.5, 1.0, 0.3741], ["Si", 0.6667, 0.3333, 0.3741], ["Si", 0.8333, 0.6667, 0.3741], ["Si", 0.8333, 0.1667, 0.3741], ["C", 0.1667, 0.6667, 0.3605], ["C", 0.3333, 0.0, 0.3605], ["C", 0.1667, 0.1667, 0.3605], ["C", 0.3333, 0.5, 0.3605], ["C", 0.5, 0.8333, 0.3605], ["C", 0.5, 0.3333, 0.3605], ["C", 0.6667, 0.6667, 0.3605], ["C", 0.8333, 0.0, 0.3605], ["C", 0.6667, 0.1667, 0.3605], ["C", 0.8333, 0.5, 0.3605], ["C", 0.0, 0.8333, 0.3605], ["C", 0.0, 0.3333, 0.3605], ["H", 0.1667, 0.6667, 0.3374], ["H", 0.3333, 0.0, 0.3374], ["H", 0.1667, 0.1667, 0.3374], ["H", 0.3333, 0.5, 0.3374], ["H", 0.5, 0.8333, 0.3374], ["H", 0.5, 0.3333, 0.3374], ["H", 0.6667, 0.6667, 0.3374], ["H", 0.8333, 0.0, 0.3374], ["H", 0.6667, 0.1667, 0.3374], ["H", 0.8333, 0.5, 0.3374], ["H", 0.0, 0.8333, 0.3374], ["H", 0.0, 0.3333, 0.3374], ["Si", 0.0017, 0.4976, 0.0007], ["Si", 0.1686, 0.8346, 0.9995], ["Si", 0.0028, 0.9996, 0.0002], ["Si", 0.1671, 0.3351, 0.9978], ["Si", 0.3367, 0.6696, 1.0], ["Si", 0.3344, 0.1689, 0.0008], ["Si", 0.5014, 0.5037, 0.9995], ["Si", 0.6689, 0.8358, 0.0], ["Si", 0.503, 0.0027, 0.9995], ["Si", 0.6677, 0.3349, 0.0007], ["Si", 0.8366, 0.6685, 1.0], ["Si", 0.8366, 0.1691, 1.0], ["C", 0.1682, 0.6678, 0.013], ["C", 0.335, 0.0004, 0.0132], ["C", 0.1671, 0.1676, 0.0134], ["C", 0.3348, 0.5022, 0.0132], ["C", 0.5026, 0.8362, 0.0134], ["C", 0.5016, 0.3365, 0.0135], ["C", 0.6697, 0.669, 0.0132], ["C", 0.8359, 0.0015, 0.0131], ["C", 0.6686, 0.168, 0.0134], ["C", 0.8354, 0.5016, 0.0134], ["C", 0.0025, 0.8335, 0.0136], ["C", 0.001, 0.3332, 0.014], ["Si", 0.167, 0.6669, 0.0542], ["Si", 0.3335, 0.9998, 0.0542], ["Si", 0.1665, 0.1671, 0.0541], ["Si", 0.3334, 0.5001, 0.0539], ["Si", 0.5004, 0.8338, 0.0543], ["Si", 0.5001, 0.3341, 0.0544], ["Si", 0.667, 0.667, 0.0542], ["Si", 0.8339, 0.0005, 0.0542], ["Si", 0.667, 0.1668, 0.0543], ["Si", 0.8336, 0.5003, 0.0544], ["Si", 0.0006, 0.8334, 0.0544], ["Si", 0.0003, 0.3331, 0.0543], ["C", 0.1667, 0.5, 0.0678], ["C", 0.3333, 0.8333, 0.0678], ["C", 0.1667, 1.0, 0.0678], ["C", 0.3333, 0.3333, 0.0678], ["C", 0.5, 0.6667, 0.0678], ["C", 0.5, 0.1667, 0.0678], ["C", 0.6667, 0.5, 0.0678], ["C", 0.8333, 0.8333, 0.0678], ["C", 0.6667, 1.0, 0.0678], ["C", 0.8333, 0.3333, 0.0678], ["C", 0.0, 0.6667, 0.0678], ["C", 0.0, 0.1667, 0.0678], ["Si", 0.1667, 0.5, 0.1087], ["Si", 0.3333, 0.8333, 0.1087], ["Si", 0.1667, 1.0, 0.1087], ["Si", 0.3333, 0.3333, 0.1087], ["Si", 0.5, 0.6667, 0.1087], ["Si", 0.5, 0.1667, 0.1087], ["Si", 0.6667, 0.5, 0.1087], ["Si", 0.8333, 0.8333, 0.1087], ["Si", 0.6667, 1.0, 0.1087], ["Si", 0.8333, 0.3333, 0.1087], ["Si", 0.0, 0.6667, 0.1087], ["Si", 0.0, 0.1667, 0.1087], ["C", 0.1667, 0.6667, 0.1223], ["C", 0.3333, 0.0, 0.1223], ["C", 0.1667, 0.1667, 0.1223], ["C", 0.3333, 0.5, 0.1223], ["C", 0.5, 0.8333, 0.1223], ["C", 0.5, 0.3333, 0.1223], ["C", 0.6667, 0.6667, 0.1223], ["C", 0.8333, 0.0, 0.1223], ["C", 0.6667, 0.1667, 0.1223], ["C", 0.8333, 0.5, 0.1223], ["C", 0.0, 0.8333, 0.1223], ["C", 0.0, 0.3333, 0.1223], ["Si", 0.1667, 0.6667, 0.163], ["Si", 0.3333, 0.0, 0.163], ["Si", 0.1667, 0.1667, 0.163], ["Si", 0.3333, 0.5, 0.163], ["Si", 0.5, 0.8333, 0.163], ["Si", 0.5, 0.3333, 0.163], ["Si", 0.6667, 0.6667, 0.163], ["Si", 0.8333, 0.0, 0.163], ["Si", 0.6667, 0.1667, 0.163], ["Si", 0.8333, 0.5, 0.163], ["Si", 0.0, 0.8333, 0.163], ["Si", 0.0, 0.3333, 0.163], ["C", 1.0, 0.5, 0.1765], ["C", 0.1667, 0.8333, 0.1765], ["C", 0.0, 0.0, 0.1765], ["C", 0.1667, 0.3333, 0.1765], ["C", 0.3333, 0.6667, 0.1765], ["C", 0.3333, 0.1667, 0.1765], ["C", 0.5, 0.5, 0.1765], ["C", 0.6667, 0.8333, 0.1765], ["C", 0.5, 1.0, 0.1765], ["C", 0.6667, 0.3333, 0.1765], ["C", 0.8333, 0.6667, 0.1765], ["C", 0.8333, 0.1667, 0.1765], ["Si", 1.0, 0.5, 0.2174], ["Si", 0.1667, 0.8333, 0.2174], ["Si", 0.0, 0.0, 0.2174], ["Si", 0.1667, 0.3333, 0.2174], ["Si", 0.3333, 0.6667, 0.2174], ["Si", 0.3333, 0.1667, 0.2174], ["Si", 0.5, 0.5, 0.2174], ["Si", 0.6667, 0.8333, 0.2174], ["Si", 0.5, 1.0, 0.2174], ["Si", 0.6667, 0.3333, 0.2174], ["Si", 0.8333, 0.6667, 0.2174], ["Si", 0.8333, 0.1667, 0.2174], ["C", 0.1667, 0.6667, 0.231], ["C", 0.3333, 0.0, 0.231], ["C", 0.1667, 0.1667, 0.231], ["C", 0.3333, 0.5, 0.231], ["C", 0.5, 0.8333, 0.231], ["C", 0.5, 0.3333, 0.231], ["C", 0.6667, 0.6667, 0.231], ["C", 0.8333, 0.0, 0.231], ["C", 0.6667, 0.1667, 0.231], ["C", 0.8333, 0.5, 0.231], ["C", 0.0, 0.8333, 0.231], ["C", 0.0, 0.3333, 0.231], ["H", 0.1667, 0.6667, 0.2541], ["H", 0.3333, 0.0, 0.2541], ["H", 0.1667, 0.1667, 0.2541], ["H", 0.3333, 0.5, 0.2541], ["H", 0.5, 0.8333, 0.2541], ["H", 0.5, 0.3333, 0.2541], ["H", 0.6667, 0.6667, 0.2541], ["H", 0.8333, 0.0, 0.2541], ["H", 0.6667, 0.1667, 0.2541], ["H", 0.8333, 0.5, 0.2541], ["H", 0.0, 0.8333, 0.2541], ["H", 0.0, 0.3333, 0.2541], ["Mg", 0.1077, 0.9233, 0.7026], ["O", 0.144, 0.5711, 0.6875], ["O", 0.8359, 0.4608, 0.7297], ["N", 0.4998, 0.0183, 0.6284], ["Mg", 0.3124, 0.297, 0.8222], ["N", 0.4265, 0.89, 0.7399], ["La", 0.264, 0.5415, 0.8671], ["O", 0.4563, 0.4902, 0.854], ["O", 0.8364, 0.1698, 0.9641], ["O", 0.8304, 0.1615, 0.8329], ["O", 0.7031, 0.1867, 0.9106], ["Mg", 0.9969, 0.5421, 0.8893], ["O", 0.6656, 0.3347, 0.6255], ["Mg", 0.4134, 0.2212, 0.7622], ["Mg", 0.5004, 0.1799, 0.6488], ["O", 0.3273, 0.2885, 0.7336], ["Mg", 0.097, 0.0018, 0.7838], ["Mg", 0.8379, 0.6964, 0.8746], ["Mg", 0.9059, 0.1517, 0.7695], ["Mg", 0.8656, 0.1589, 0.7054], ["O", 0.3411, 0.1854, 0.6268], ["Mg", 0.8204, 0.3202, 0.6455], ["O", 0.843, 0.6717, 0.9638], ["Mg", 0.4219, 0.9993, 0.7049], ["N", 0.6696, 0.8463, 0.63], ["N", 0.3221, 0.8819, 0.8392], ["O", 0.978, 0.6414, 0.8576], ["N", 0.0722, 0.3272, 0.7511], ["O", 0.3423, 0.6799, 0.9642], ["Mg", 0.0099, 0.1524, 0.9414], ["La", 0.6263, 0.5715, 0.7138], ["O", 0.0123, 0.3809, 0.8723], ["Mg", 0.9093, 0.596, 0.8178], ["N", 0.5029, 0.3374, 0.9152], ["Mg", 0.998, 0.6013, 0.7065], ["La", 0.4832, 0.9727, 0.876], ["O", 0.3472, 0.0078, 0.9147], ["Mg", 0.6778, 0.0151, 0.9389], ["Mg", 0.6538, 0.4924, 0.6438], ["O", 0.287, 0.1288, 0.7955], ["Mg", 0.0048, 0.651, 0.9436], ["Mg", 0.5106, 0.5044, 0.8946], ["O", 0.2746, 0.1533, 0.8529], ["O", 0.0266, 0.8006, 0.802], ["Mg", 0.186, 0.0032, 0.6427], ["O", 0.1692, 0.3439, 0.6284], ["Mg", 0.3935, 0.095, 0.8267], ["N", 0.872, 0.4162, 0.796], ["Mg", 0.1849, 0.0138, 0.9413], ["O", 0.4606, 0.851, 0.681], ["Mg", 0.8367, 0.8897, 0.751], ["N", 0.163, 0.336, 0.9619], ["Mg", 0.5686, 0.6832, 0.8368], ["O", 0.891, 0.9862, 0.7937], ["Mg", 0.2992, 0.7085, 0.716], ["O", 0.8228, 0.6638, 0.6276], ["Mg", 0.3443, 0.8476, 0.6477], ["Mg", 0.3401, 0.1724, 0.8926], ["O", 0.7791, 0.6806, 0.7577], ["O", 0.6813, 0.7654, 0.6866], ["Mg", 0.1229, 0.8445, 0.8454], ["N", 0.1625, 0.1513, 0.913], ["Mg", 0.9864, 0.4586, 0.7577], ["O", 0.973, 0.7403, 0.6837], ["La", 0.3557, 0.8115, 0.7879], ["O", 0.3378, 0.1689, 0.9656], ["Mg", 0.8037, 0.2267, 0.8711], ["Mg", 0.0104, 0.1709, 0.6468], ["Mg", 0.6039, 0.0616, 0.7544], ["O", 0.5076, 0.5128, 0.9639], ["O", 0.346, 0.5182, 0.9117], ["Mg", 0.3364, 0.8359, 0.9374], ["Mg", 0.706, 0.2354, 0.8157], ["O", 0.6696, 0.8382, 0.9643], ["Mg", 0.1898, 0.5142, 0.9416], ["O", 0.187, 0.3798, 0.8267], ["O", 0.7294, 0.1884, 0.6803], ["N", 0.6152, 0.2542, 0.8531], ["N", 0.0038, 0.9946, 0.6311], ["Mg", 0.6569, 0.0097, 0.649], ["O", 0.1132, 0.6633, 0.7449], ["Mg", 0.5032, 0.6782, 0.94], ["Mg", 0.1588, 0.4211, 0.7094], ["Mg", 0.1595, 0.5071, 0.6475], ["Mg", 0.673, 0.5085, 0.9399], ["O", 0.1584, 0.6497, 0.9154], ["O", 0.0002, 0.4922, 0.965], ["Mg", 0.825, 0.8299, 0.6512], ["O", 0.5782, 0.2238, 0.7428], ["Mg", 0.7093, 0.4073, 0.7661], ["Mg", 0.6863, 0.9607, 0.8144], ["O", 0.8393, 0.1671, 0.6272], ["La", 0.0454, 0.1234, 0.8725], ["O", 0.6357, 0.8709, 0.8547], ["O", 0.8412, 0.4923, 0.916], ["La", 0.3267, 0.2929, 0.6761], ["N", 0.5275, 0.403, 0.7908], ["O", 0.5179, 0.8463, 0.915], ["O", 0.8434, 0.0104, 0.9149], ["Mg", 0.1167, 0.1653, 0.7296], ["O", 0.9685, 0.8907, 0.8584], ["N", 0.5194, 0.7232, 0.7974], ["Mg", 0.995, 0.6754, 0.6456], ["Mg", 0.8833, 0.8451, 0.8206], ["N", 0.988, 0.4989, 0.63], ["O", 0.4965, 0.5146, 0.6291], ["La", 0.3254, 0.4644, 0.7649], ["Mg", 0.6876, 0.8519, 0.8933], ["O", 0.5071, 0.0077, 0.9637], ["O", 0.5747, 0.0512, 0.7971], ["Mg", 0.6605, 0.337, 0.894], ["Mg", 0.996, 0.3533, 0.823], ["O", 0.0008, 0.9864, 0.9644], ["Mg", 0.8266, 0.8347, 0.9413], ["O", 0.6687, 0.3356, 0.9651], ["N", 0.7619, 0.0225, 0.7384], ["N", 0.0696, 0.2238, 0.6893], ["Mg", 0.3276, 0.3321, 0.9395], ["O", 0.1659, 0.8339, 0.9631], ["Mg", 0.5106, 0.6991, 0.6532], ["N", 0.7005, 0.6816, 0.9083], ["O", 0.3323, 0.6695, 0.629], ["N", 0.3924, 0.5748, 0.7199], ["Mg", 0.5961, 0.4264, 0.8339], ["Mg", 0.8266, 0.3314, 0.9431], ["Mg", 0.6809, 0.3074, 0.7062], ["Mg", 0.6371, 0.6224, 0.7878], ["N", 0.0492, 0.9551, 0.7421], ["O", 0.1703, 0.828, 0.6267], ["N", 0.5816, 0.3857, 0.6808], ["Mg", 0.5817, 0.8499, 0.7142], ["Mg", 0.4979, 0.1735, 0.9419], ["O", 0.7388, 0.6428, 0.8298], ["Mg", 0.9948, 0.749, 0.7582], ["N", 0.2974, 0.0487, 0.6806]]}, "structure_after_r2scan": {"lattice_angstrom": [[9.228, 5.328, 0.0], [-9.228, 5.328, 0.0], [0.0, 0.0, 46.336]], "sites_fractional": [["Si", 0.9957, 0.4974, 0.5932], ["Si", 0.1672, 0.8301, 0.5901], ["Si", 0.9986, 0.9967, 0.5941], ["Si", 0.1671, 0.3345, 0.5923], ["Si", 0.3339, 0.6682, 0.5921], ["Si", 0.3339, 0.1704, 0.5907], ["Si", 0.4974, 0.5031, 0.5929], ["Si", 0.6669, 0.8364, 0.5941], ["Si", 0.5, 0.0024, 0.5925], ["Si", 0.6661, 0.332, 0.5895], ["Si", 0.8301, 0.6659, 0.5912], ["Si", 0.8341, 0.1641, 0.5906], ["C", 0.1656, 0.6635, 0.5783], ["C", 0.3317, 0.0011, 0.5779], ["C", 0.165, 0.1668, 0.5788], ["C", 0.3325, 0.501, 0.5788], ["C", 0.4992, 0.8339, 0.5786], ["C", 0.5001, 0.3367, 0.5781], ["C", 0.6648, 0.6674, 0.5789], ["C", 0.8343, 0.9986, 0.5783], ["C", 0.6681, 0.1667, 0.5774], ["C", 0.8322, 0.5007, 0.5778], ["C", 0.9992, 0.8313, 0.5786], ["C", 0.0003, 0.3335, 0.5784], ["Si", 0.1665, 0.6657, 0.5373], ["Si", 0.333, 1.0, 0.5372], ["Si", 0.1655, 0.1662, 0.5376], ["Si", 0.3334, 0.5003, 0.5375], ["Si", 0.5, 0.8334, 0.5378], ["Si", 0.4999, 0.3344, 0.5371], ["Si", 0.666, 0.6668, 0.5377], ["Si", 0.8335, 0.9994, 0.5377], ["Si", 0.6669, 0.1661, 0.537], ["Si", 0.8336, 0.5003, 0.5371], ["Si", 0.9995, 0.8332, 0.5374], ["Si", 0.0002, 0.3334, 0.5375], ["C", 0.1667, 0.5, 0.5236], ["C", 0.3333, 0.8333, 0.5236], ["C", 0.1667, 1.0, 0.5236], ["C", 0.3333, 0.3333, 0.5236], ["C", 0.5, 0.6667, 0.5236], ["C", 0.5, 0.1667, 0.5236], ["C", 0.6667, 0.5, 0.5236], ["C", 0.8333, 0.8333, 0.5236], ["C", 0.6667, 1.0, 0.5236], ["C", 0.8333, 0.3333, 0.5236], ["C", 0.0, 0.6667, 0.5236], ["C", 0.0, 0.1667, 0.5236], ["Si", 0.1667, 0.5, 0.4827], ["Si", 0.3333, 0.8333, 0.4827], ["Si", 0.1667, 1.0, 0.4827], ["Si", 0.3333, 0.3333, 0.4827], ["Si", 0.5, 0.6667, 0.4827], ["Si", 0.5, 0.1667, 0.4827], ["Si", 0.6667, 0.5, 0.4827], ["Si", 0.8333, 0.8333, 0.4827], ["Si", 0.6667, 1.0, 0.4827], ["Si", 0.8333, 0.3333, 0.4827], ["Si", 0.0, 0.6667, 0.4827], ["Si", 0.0, 0.1667, 0.4827], ["C", 0.1667, 0.6667, 0.4691], ["C", 0.3333, 0.0, 0.4691], ["C", 0.1667, 0.1667, 0.4691], ["C", 0.3333, 0.5, 0.4691], ["C", 0.5, 0.8333, 0.4691], ["C", 0.5, 0.3333, 0.4691], ["C", 0.6667, 0.6667, 0.4691], ["C", 0.8333, 0.0, 0.4691], ["C", 0.6667, 0.1667, 0.4691], ["C", 0.8333, 0.5, 0.4691], ["C", 0.0, 0.8333, 0.4691], ["C", 0.0, 0.3333, 0.4691], ["Si", 0.1667, 0.6667, 0.4284], ["Si", 0.3333, 0.0, 0.4284], ["Si", 0.1667, 0.1667, 0.4284], ["Si", 0.3333, 0.5, 0.4284], ["Si", 0.5, 0.8333, 0.4284], ["Si", 0.5, 0.3333, 0.4284], ["Si", 0.6667, 0.6667, 0.4284], ["Si", 0.8333, 0.0, 0.4284], ["Si", 0.6667, 0.1667, 0.4284], ["Si", 0.8333, 0.5, 0.4284], ["Si", 0.0, 0.8333, 0.4284], ["Si", 0.0, 0.3333, 0.4284], ["C", 1.0, 0.5, 0.4149], ["C", 0.1667, 0.8333, 0.4149], ["C", 0.0, 0.0, 0.4149], ["C", 0.1667, 0.3333, 0.4149], ["C", 0.3333, 0.6667, 0.4149], ["C", 0.3333, 0.1667, 0.4149], ["C", 0.5, 0.5, 0.4149], ["C", 0.6667, 0.8333, 0.4149], ["C", 0.5, 1.0, 0.4149], ["C", 0.6667, 0.3333, 0.4149], ["C", 0.8333, 0.6667, 0.4149], ["C", 0.8333, 0.1667, 0.4149], ["Si", 1.0, 0.5, 0.3741], ["Si", 0.1667, 0.8333, 0.3741], ["Si", 0.0, 0.0, 0.3741], ["Si", 0.1667, 0.3333, 0.3741], ["Si", 0.3333, 0.6667, 0.3741], ["Si", 0.3333, 0.1667, 0.3741], ["Si", 0.5, 0.5, 0.3741], ["Si", 0.6667, 0.8333, 0.3741], ["Si", 0.5, 1.0, 0.3741], ["Si", 0.6667, 0.3333, 0.3741], ["Si", 0.8333, 0.6667, 0.3741], ["Si", 0.8333, 0.1667, 0.3741], ["C", 0.1667, 0.6667, 0.3605], ["C", 0.3333, 0.0, 0.3605], ["C", 0.1667, 0.1667, 0.3605], ["C", 0.3333, 0.5, 0.3605], ["C", 0.5, 0.8333, 0.3605], ["C", 0.5, 0.3333, 0.3605], ["C", 0.6667, 0.6667, 0.3605], ["C", 0.8333, 0.0, 0.3605], ["C", 0.6667, 0.1667, 0.3605], ["C", 0.8333, 0.5, 0.3605], ["C", 0.0, 0.8333, 0.3605], ["C", 0.0, 0.3333, 0.3605], ["H", 0.1667, 0.6667, 0.3374], ["H", 0.3333, 0.0, 0.3374], ["H", 0.1667, 0.1667, 0.3374], ["H", 0.3333, 0.5, 0.3374], ["H", 0.5, 0.8333, 0.3374], ["H", 0.5, 0.3333, 0.3374], ["H", 0.6667, 0.6667, 0.3374], ["H", 0.8333, 0.0, 0.3374], ["H", 0.6667, 0.1667, 0.3374], ["H", 0.8333, 0.5, 0.3374], ["H", 0.0, 0.8333, 0.3374], ["H", 0.0, 0.3333, 0.3374], ["Si", 0.9992, 0.4956, 0.0006], ["Si", 0.1667, 0.8329, 0.9995], ["Si", 0.9995, 0.9972, 0.0], ["Si", 0.1653, 0.3331, 0.9976], ["Si", 0.3347, 0.6676, 0.9997], ["Si", 0.3329, 0.1669, 0.0004], ["Si", 0.4989, 0.5013, 0.9994], ["Si", 0.6664, 0.8343, 0.0001], ["Si", 0.5, 0.0006, 0.9995], ["Si", 0.6644, 0.3332, 0.0008], ["Si", 0.8342, 0.6652, 0.0003], ["Si", 0.8343, 0.1673, 0.9998], ["C", 0.1663, 0.666, 0.0127], ["C", 0.333, 0.999, 0.0131], ["C", 0.1653, 0.1654, 0.0129], ["C", 0.333, 0.5005, 0.013], ["C", 0.5003, 0.8344, 0.0132], ["C", 0.499, 0.3345, 0.0135], ["C", 0.6677, 0.6674, 0.013], ["C", 0.8337, 0.0, 0.0131], ["C", 0.6665, 0.1665, 0.0132], ["C", 0.8333, 0.499, 0.0136], ["C", 0.0005, 0.8318, 0.0134], ["C", 0.9994, 0.3316, 0.0137], ["Si", 0.1666, 0.6665, 0.0541], ["Si", 0.333, 0.9995, 0.0541], ["Si", 0.1662, 0.1666, 0.0539], ["Si", 0.333, 0.4998, 0.0538], ["Si", 0.5, 0.8334, 0.0542], ["Si", 0.4995, 0.3337, 0.0543], ["Si", 0.6667, 0.6667, 0.0541], ["Si", 0.8336, 0.0003, 0.0542], ["Si", 0.6666, 0.1665, 0.0542], ["Si", 0.8333, 0.4997, 0.0544], ["Si", 0.0003, 0.8332, 0.0543], ["Si", 1.0, 0.3328, 0.0542], ["C", 0.1667, 0.5, 0.0678], ["C", 0.3333, 0.8333, 0.0678], ["C", 0.1667, 1.0, 0.0678], ["C", 0.3333, 0.3333, 0.0678], ["C", 0.5, 0.6667, 0.0678], ["C", 0.5, 0.1667, 0.0678], ["C", 0.6667, 0.5, 0.0678], ["C", 0.8333, 0.8333, 0.0678], ["C", 0.6667, 1.0, 0.0678], ["C", 0.8333, 0.3333, 0.0678], ["C", 0.0, 0.6667, 0.0678], ["C", 0.0, 0.1667, 0.0678], ["Si", 0.1667, 0.5, 0.1087], ["Si", 0.3333, 0.8333, 0.1087], ["Si", 0.1667, 1.0, 0.1087], ["Si", 0.3333, 0.3333, 0.1087], ["Si", 0.5, 0.6667, 0.1087], ["Si", 0.5, 0.1667, 0.1087], ["Si", 0.6667, 0.5, 0.1087], ["Si", 0.8333, 0.8333, 0.1087], ["Si", 0.6667, 1.0, 0.1087], ["Si", 0.8333, 0.3333, 0.1087], ["Si", 0.0, 0.6667, 0.1087], ["Si", 0.0, 0.1667, 0.1087], ["C", 0.1667, 0.6667, 0.1223], ["C", 0.3333, 0.0, 0.1223], ["C", 0.1667, 0.1667, 0.1223], ["C", 0.3333, 0.5, 0.1223], ["C", 0.5, 0.8333, 0.1223], ["C", 0.5, 0.3333, 0.1223], ["C", 0.6667, 0.6667, 0.1223], ["C", 0.8333, 0.0, 0.1223], ["C", 0.6667, 0.1667, 0.1223], ["C", 0.8333, 0.5, 0.1223], ["C", 0.0, 0.8333, 0.1223], ["C", 0.0, 0.3333, 0.1223], ["Si", 0.1667, 0.6667, 0.163], ["Si", 0.3333, 0.0, 0.163], ["Si", 0.1667, 0.1667, 0.163], ["Si", 0.3333, 0.5, 0.163], ["Si", 0.5, 0.8333, 0.163], ["Si", 0.5, 0.3333, 0.163], ["Si", 0.6667, 0.6667, 0.163], ["Si", 0.8333, 0.0, 0.163], ["Si", 0.6667, 0.1667, 0.163], ["Si", 0.8333, 0.5, 0.163], ["Si", 0.0, 0.8333, 0.163], ["Si", 0.0, 0.3333, 0.163], ["C", 1.0, 0.5, 0.1765], ["C", 0.1667, 0.8333, 0.1765], ["C", 0.0, 0.0, 0.1765], ["C", 0.1667, 0.3333, 0.1765], ["C", 0.3333, 0.6667, 0.1765], ["C", 0.3333, 0.1667, 0.1765], ["C", 0.5, 0.5, 0.1765], ["C", 0.6667, 0.8333, 0.1765], ["C", 0.5, 1.0, 0.1765], ["C", 0.6667, 0.3333, 0.1765], ["C", 0.8333, 0.6667, 0.1765], ["C", 0.8333, 0.1667, 0.1765], ["Si", 1.0, 0.5, 0.2174], ["Si", 0.1667, 0.8333, 0.2174], ["Si", 0.0, 0.0, 0.2174], ["Si", 0.1667, 0.3333, 0.2174], ["Si", 0.3333, 0.6667, 0.2174], ["Si", 0.3333, 0.1667, 0.2174], ["Si", 0.5, 0.5, 0.2174], ["Si", 0.6667, 0.8333, 0.2174], ["Si", 0.5, 1.0, 0.2174], ["Si", 0.6667, 0.3333, 0.2174], ["Si", 0.8333, 0.6667, 0.2174], ["Si", 0.8333, 0.1667, 0.2174], ["C", 0.1667, 0.6667, 0.231], ["C", 0.3333, 0.0, 0.231], ["C", 0.1667, 0.1667, 0.231], ["C", 0.3333, 0.5, 0.231], ["C", 0.5, 0.8333, 0.231], ["C", 0.5, 0.3333, 0.231], ["C", 0.6667, 0.6667, 0.231], ["C", 0.8333, 0.0, 0.231], ["C", 0.6667, 0.1667, 0.231], ["C", 0.8333, 0.5, 0.231], ["C", 0.0, 0.8333, 0.231], ["C", 0.0, 0.3333, 0.231], ["H", 0.1667, 0.6667, 0.2541], ["H", 0.3333, 0.0, 0.2541], ["H", 0.1667, 0.1667, 0.2541], ["H", 0.3333, 0.5, 0.2541], ["H", 0.5, 0.8333, 0.2541], ["H", 0.5, 0.3333, 0.2541], ["H", 0.6667, 0.6667, 0.2541], ["H", 0.8333, 0.0, 0.2541], ["H", 0.6667, 0.1667, 0.2541], ["H", 0.8333, 0.5, 0.2541], ["H", 0.0, 0.8333, 0.2541], ["H", 0.0, 0.3333, 0.2541], ["Mg", 0.1254, 0.9142, 0.7039], ["O", 0.1416, 0.557, 0.689], ["O", 0.8379, 0.4267, 0.7308], ["N", 0.5002, 0.0126, 0.6284], ["Mg", 0.2863, 0.2896, 0.8279], ["N", 0.4211, 0.8799, 0.7403], ["La", 0.2591, 0.5434, 0.8688], ["O", 0.4427, 0.4704, 0.8516], ["O", 0.8323, 0.1667, 0.9637], ["O", 0.7999, 0.146, 0.8453], ["O", 0.6846, 0.1879, 0.9136], ["Mg", 0.9916, 0.5267, 0.8908], ["O", 0.6642, 0.3313, 0.6254], ["Mg", 0.4101, 0.21, 0.7598], ["Mg", 0.4999, 0.1735, 0.6483], ["O", 0.3342, 0.2852, 0.7302], ["Mg", 0.0882, 0.0012, 0.7861], ["Mg", 0.8381, 0.672, 0.8817], ["Mg", 0.9032, 0.1212, 0.769], ["Mg", 0.8699, 0.1572, 0.7061], ["O", 0.3392, 0.1783, 0.6265], ["Mg", 0.818, 0.3149, 0.6451], ["O", 0.8394, 0.6638, 0.9641], ["Mg", 0.4374, 0.0005, 0.7052], ["N", 0.6695, 0.8403, 0.6305], ["N", 0.3166, 0.8728, 0.8388], ["O", 0.968, 0.6131, 0.8573], ["N", 0.0685, 0.3057, 0.7516], ["O", 0.3398, 0.6768, 0.9639], ["Mg", 0.0071, 0.1513, 0.9417], ["La", 0.5987, 0.5355, 0.7165], ["O", 0.0116, 0.3636, 0.88], ["Mg", 0.8954, 0.5788, 0.8176], ["N", 0.4977, 0.3323, 0.9136], ["Mg", 0.9922, 0.582, 0.7086], ["La", 0.4861, 0.9712, 0.8733], ["O", 0.3443, 0.0022, 0.9134], ["Mg", 0.6661, 0.0078, 0.9401], ["Mg", 0.6548, 0.4897, 0.6442], ["O", 0.2822, 0.1494, 0.7958], ["Mg", 0.004, 0.651, 0.9438], ["Mg", 0.5059, 0.4978, 0.893], ["O", 0.2422, 0.1264, 0.8531], ["O", 0.0209, 0.7931, 0.8036], ["Mg", 0.1843, 0.9946, 0.6425], ["O", 0.1683, 0.3393, 0.6285], ["Mg", 0.3649, 0.0838, 0.8276], ["N", 0.8603, 0.3909, 0.799], ["Mg", 0.1833, 0.0097, 0.9414], ["O", 0.4637, 0.8409, 0.6809], ["Mg", 0.8453, 0.8703, 0.7356], ["N", 0.1615, 0.3329, 0.9615], ["Mg", 0.5559, 0.6595, 0.833], ["O", 0.901, 0.9972, 0.8027], ["Mg", 0.2908, 0.6988, 0.7172], ["O", 0.8247, 0.6611, 0.6281], ["Mg", 0.3443, 0.8454, 0.6484], ["Mg", 0.3334, 0.1633, 0.8917], ["O", 0.7929, 0.6826, 0.7527], ["O", 0.6884, 0.7496, 0.6906], ["Mg", 0.1114, 0.8191, 0.8465], ["N", 0.1543, 0.1412, 0.9132], ["Mg", 0.9869, 0.439, 0.7607], ["O", 0.9874, 0.7322, 0.6858], ["La", 0.3603, 0.7967, 0.7866], ["O", 0.3369, 0.1656, 0.965], ["Mg", 0.8238, 0.1866, 0.8869], ["Mg", 0.0066, 0.1659, 0.6463], ["Mg", 0.609, 0.0437, 0.7541], ["O", 0.5038, 0.5087, 0.9638], ["O", 0.3461, 0.5165, 0.9113], ["Mg", 0.3348, 0.8337, 0.9369], ["Mg", 0.6894, 0.2133, 0.8203], ["O", 0.6669, 0.8378, 0.9641], ["Mg", 0.1862, 0.5104, 0.9419], ["O", 0.1648, 0.3744, 0.8305], ["O", 0.7317, 0.1794, 0.68], ["N", 0.5599, 0.234, 0.8496], ["N", 0.0039, 0.9906, 0.6313], ["Mg", 0.6573, 0.0044, 0.6489], ["O", 0.1073, 0.6476, 0.7475], ["Mg", 0.5004, 0.6728, 0.9399], ["Mg", 0.1658, 0.4129, 0.7109], ["Mg", 0.1576, 0.5017, 0.6479], ["Mg", 0.6633, 0.4994, 0.9397], ["O", 0.1552, 0.6465, 0.9153], ["O", 0.9953, 0.4896, 0.9646], ["Mg", 0.8239, 0.8249, 0.6513], ["O", 0.5688, 0.195, 0.7402], ["Mg", 0.7075, 0.3732, 0.7656], ["Mg", 0.7051, 0.9644, 0.819], ["O", 0.8378, 0.1632, 0.6268], ["La", 0.0327, 0.0989, 0.8728], ["O", 0.6222, 0.8381, 0.8537], ["O", 0.8343, 0.4985, 0.9144], ["La", 0.3213, 0.2816, 0.673], ["N", 0.5454, 0.4064, 0.7816], ["O", 0.5137, 0.8423, 0.9144], ["O", 0.8306, 0.0297, 0.9102], ["Mg", 0.1236, 0.1604, 0.729], ["O", 0.9542, 0.8583, 0.8624], ["N", 0.5035, 0.6887, 0.7938], ["Mg", 0.9962, 0.6707, 0.6464], ["Mg", 0.8764, 0.8285, 0.8239], ["N", 0.9869, 0.4942, 0.6302], ["O", 0.4952, 0.5087, 0.6294], ["La", 0.3292, 0.4502, 0.7674], ["Mg", 0.6794, 0.8414, 0.893], ["O", 0.5015, 0.0035, 0.9637], ["O", 0.6004, 0.0384, 0.7965], ["Mg", 0.6466, 0.323, 0.8899], ["Mg", 0.9679, 0.3317, 0.8306], ["O", 0.9923, 0.9818, 0.9639], ["Mg", 0.8187, 0.8187, 0.9439], ["O", 0.6632, 0.3352, 0.9651], ["N", 0.7624, 0.0034, 0.7368], ["N", 0.0721, 0.2172, 0.6888], ["Mg", 0.3257, 0.3272, 0.9394], ["O", 0.1636, 0.8314, 0.963], ["Mg", 0.506, 0.693, 0.6523], ["N", 0.692, 0.6771, 0.9104], ["O", 0.3295, 0.665, 0.629], ["N", 0.389, 0.5735, 0.7228], ["Mg", 0.5801, 0.4108, 0.8265], ["Mg", 0.8191, 0.3318, 0.9443], ["Mg", 0.6809, 0.2948, 0.7053], ["Mg", 0.6537, 0.6253, 0.7833], ["N", 0.0629, 0.9562, 0.7431], ["O", 0.1691, 0.8219, 0.6266], ["N", 0.5798, 0.3734, 0.6804], ["Mg", 0.5713, 0.8234, 0.7147], ["Mg", 0.4985, 0.1701, 0.9405], ["O", 0.7279, 0.6242, 0.8256], ["Mg", 0.0025, 0.7493, 0.7598], ["N", 0.304, 0.0359, 0.6796]]}, "definitions": "The barrier for holes is the channel's valence edge less the insulator's, and that for electrons is the insulator's conduction edge less the channel's. By our own rule, the glass's valence edge passes over one filled level for every 20 anions, which in oxides usually puts it 0.2 to 0.7 eV under the highest, and with nitrogen can put it further. Its conduction edge passes over up to as many empty levels that are spread over fewer than ten atoms.", "run_times": ["r²SCAN and HSE06 on the channel's crystal (8 atoms): 8 s on 16 vCPUs (Intel Xeon).", "melt, quench and vibrations of the glass with PET-MAD, 6 runs (132 atoms): 1,288 to 1,425 s each on 4 vCPUs (Intel Xeon).", "r²SCAN relaxation of the glass in the DFT code, 6 runs (132 atoms): 103 to 543 s each on 16 vCPUs (AMD EPYC).", "levels of the glass in the DFT code, once with HSE06 and twice with dielectric-dependent PBE0, 6 runs (132 atoms): 415 to 891 s each on 16 vCPUs (AMD EPYC, Intel Xeon).", "melt and quench of the insulator on the channel with PET-MAD, 10 runs (303 atoms): 1,131 to 2,499 s each on 16 vCPUs (AMD EPYC).", "r²SCAN relaxation of the stack in the DFT code, 10 runs (399 atoms): 291 to 1,221 s each on 16 vCPUs (Intel Xeon)."]}